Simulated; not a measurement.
{"formula": "FrAuCl4", "space_group": "C2/c", "property": "spin–orbit splittings at the band edges", "method": {"name": "r²SCAN with spin–orbit coupling", "program": "dft", "known_error": "In our tests on 11 semiconductors with no atom heavier than tellurium, r²SCAN's split-off energies were typically 5% under the measured ones (in Carrier and Wei, arXiv:cond-mat/0403409), while its gaps are usually too narrow, and its spin splittings have had only one test against measurement (Sakano et al., arXiv:1205.3005)."}, "notes": ["The bands, and so the gap, were made self-consistent with spin–orbit coupling, with no atom moved.", "The crystal has an inversion, which with time reversal keeps every level twofold, so no band's spins are split.", "Coordinates of k are in the reciprocal axes of the conventional cell.", "The remaining notes are on the crystal's structure and ground state.", "Nearly all the compounds of Fr from which the hull is built are copies of like elements' compounds, so a missing competing phase is likelier than usual.", "In our tests on compounds of Rh, Ir, Pd, Pt or Au with oxygen or a halogen, the gap in r²SCAN+rVV10 was typically 30 to 50% narrower than HSE06's, which may itself be too wide."], "caution": "The crystal's structure or ground state is in some doubt; see the notes after the results.", "structure": {"cell": {"a": 13.452, "b": 6.272, "c": 9.427, "beta": 110.29}, "sites": [["Fr", "4e", 0, 0.1601, 0.25], ["Au", "4c", 0.25, 0.25, 0], ["Cl", "8f", 0.0764, 0.3452, 0.9461], ["Cl", "8f", 0.2237, 0.0441, 0.6301]], "relaxed_in": "r²SCAN+rVV10", "starting_structure": "a guess, made by putting other elements into another crystal's structure, with its cell estimated from like compounds, by learned potentials and a fit to DFT's volumes"}, "values": {"r²SCAN_gap_without_the_coupling_eV": 2.01, "r²SCAN_gap_with_the_coupling_eV": 1.95, "valence_top_at": "zone-boundary point k = (1, 0, 0)", "conduction_bottom_at": "zone-boundary point k = (0.5, 0.5, 0)", "valence_spin_splitting_meV": 0, "valence_spin_splitting_coefficient_α_eV_Å": 0, "conduction_spin_splitting_meV": 0, "conduction_spin_splitting_coefficient_α_eV_Å": 0}, "ground_state": {"method": "r²SCAN+rVV10", "program": "dft", "energy_above_hull_meV_per_atom": 0, "magnetic_order": "none"}, "notes_on_the_results": {"notes": ["Without the coupling, neither edge is a threefold level that lies clear of the other bands, so no split-off energy is given.", "The remaining notes are on the crystal's structure and ground state.", "The crystal's relaxation moved far from the starting structure."]}, "run_times": {"this_property": ["r²SCAN single point, 2 runs (12 atoms): 8 s (30 k-points) and 16 s (120 k-points) on 4 vCPUs (AMD EPYC).", "r²SCAN single point with band energies, 2 runs (12 atoms, 30 k-points): 13 s (bands at 79 k-points) and 13 s (bands at 58 k-points) on 16 vCPUs (Intel Xeon).", "r²SCAN single point with band energies (12 atoms, 30 k-points, bands at 15 k-points): 9 s on 4 vCPUs (AMD EPYC).", "r²SCAN+SOC single point with band energies (12 atoms, 30 k-points, with a search for the band edges over many further k-points): 7.0 min on 16 vCPUs (Intel Xeon).", "Together these used 2.0 vCPU-hours."]}}